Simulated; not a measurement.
{"formula": "Ba(BrO3)2", "space_group": "C2/c", "property": "Bader charges", "method": {"name": "r²SCAN, with Bader's analysis of the density", "program": "our DFT code", "known_error": "In our tests on over 100 crystals, our DFT code's and VASP's mean charges of an element differed by 0.01 e in the median, and by about 0.3 e at most, in perchlorates, where our DFT code's match a calculation with all the electrons."}, "notes": ["A Bader charge is not an oxidation state: in a salt it's usually smaller, and in an alloy it also counts how the atoms share the space.", "Our own script averages the atoms' charges, and gives any maximum of the density on a bond between two like atoms of a non-metal or metalloid to those atoms.", "The remaining notes are on the crystal's structure and ground state.", "The gap in r²SCAN is typically 20 to 30% too narrow, by our tests."], "values": {"mean_charges_e": {"Ba": 1.71, "Br": 2.13, "O": -1.0}, "mean_basin_volumes_Å3": {"Ba": 24.2, "Br": 15.1, "O": 16.3}}, "structure": {"cell": {"a": 12.352, "b": 7.994, "c": 8.582, "beta": 129.47}, "sites": [["Ba", "4e", 0, 0.1473, 0.25], ["Br", "8f", 0.1908, 0.4864, 0.6863], ["O", "8f", 0.0975, 0.3397, 0.087], ["O", "8f", 0.1435, 0.052, 0.6505], ["O", "8f", 0.1894, 0.4055, 0.5059]], "relaxed_in": "r²SCAN", "starting_structure": "a measured one from the Crystallography Open Database"}, "ground_state": {"method": "r²SCAN", "program": "our DFT code", "energy_above_hull_meV_per_atom": 119, "magnetic_order": "none"}, "notes_on_the_results": {"notes": ["The basins leave out 7% of the cell, where the density is under 0.001 electrons per bohr³."]}, "run_times": {"this_property": ["Our DFT code, r²SCAN single point with Bader charges (18 atoms, 5×5×5 k-mesh): 11 s on 16 vCPUs (AMD EPYC)."]}}